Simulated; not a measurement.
{"formula": "ZrVCu", "space_group": "Amm2", "property": "magnetic ground state among collinear orders", "method": {"name": "r²SCAN", "program": "dft", "known_error": "On metals of V to Ni other than oxides and halides in our tests, it told rightly whether a magnet has a net moment or is an antiferromagnet in 82 of 96, made strong magnets' net moments 14% too large on average, and gave moments to 13 of 22 that have no magnetic order. Its competing phases and elements may have used any of our builds. Put on one zero, their energies agreed within 0.13 meV per atom in nine of ten, but about one magnetic run in fifty ended in another state."}, "notes": ["The moments are spins alone, and a site's is that within a sphere whose radius is about 0.4 of its atom's shortest bond.", "A label such as V1 counts that element's sites, in the structure's order.", "Moments that are too large can reverse the polarisation's sign, as they do in iron.", "In our tests r²SCAN made most magnetic metals' net moments too large, a few by over half. A weak moment can be several times too large, and even a large one may not be real.", "r²SCAN's large moments on V made several metals' volumes over 5% too large in our tests."], "caution": "Some of these results are doubtful; see the notes after them.", "structure": {"cell": {"a": 8.35, "b": 5.104, "c": 9.044}, "sites": [["Zr", "4c", 0.1935, 0, 0], ["Zr", "4c", 0.3147, 0, 0.3336], ["V", "2a", 0, 0, 0.4828], ["V", "2b", 0.5, 0, 0.8186], ["V", "4d", 0, 0.2432, 0.2443], ["Cu", "4c", 0.2533, 0, 0.6584], ["Cu", "4e", 0.5, 0.2456, 0.0724]], "relaxed_in": "r²SCAN", "starting_structure": "a calculated one from the Alexandria database"}, "values": {"magnetic_order": "ferrimagnetic", "kind_of_order_is_decided_in_this_method": false, "net_moment_μB_per_formula_unit": 0.33, "magnetisation_T": 0.079, "site_moments_μB": {"V1": 1.27, "V2": 1.88, "V3": -1.03, "Cu2": 0.06}, "spin_polarisation_at_fermi_level_percent": -1, "list_of_orders": [{"order": "the ground state's order (spins opposed in none of the V3–V3 pairs at 2.48 Å, all of the V1–V3 pairs at 2.49 Å, all at 2.70 Å, all of the V2–V3 pairs at 4.43 Å and none of the V1–V2 pairs at 5.11 Å)", "energy_meV_per_magnetic_atom": 0}, {"order": "spins opposed in all of the V3–V3 pairs at 2.48 Å, half of the V1–V3 pairs at 2.49 Å, half at 2.70 Å, half of the V2–V3 pairs at 4.43 Å and none of the V1–V2 pairs at 5.11 Å", "energy_meV_per_magnetic_atom": 5.1}, {"order": "spins opposed in all of the V3–V3 pairs at 2.48 Å, half of the V1–V3 pairs at 2.49 Å, all at 2.70 Å, all of the V2–V3 pairs at 4.43 Å and half of the V1–V2 pairs at 5.11 Å", "energy_meV_per_magnetic_atom": 11.9}]}, "ground_state": {"method": "r²SCAN", "program": "dft", "energy_above_hull_meV_per_atom": 53}, "notes_on_the_results": {"notes": ["By their coarse meshes of k-points, the list's energies can be several meV off.", "The polarisation is averaged over about 0.1 eV, and is negative since it favours the minority spin.", "The magnetic order is undecided, since the lowest states are too close to rank with confidence. One of them has a net moment of 0.7 μB per formula unit, and the values are for another. Spins are opposed in all of the V1–V3 pairs at 2.49 Å and in none of the V3–V3 pairs at 2.62 Å.", "This is the lowest state found from 16 collinear starts. The list's distances and energies, per V, are from rougher runs with fewer k-points, on the structure relaxed from parallel spins. Some spins of a parallel start turned over by themselves, so there is no relaxed parallel state to compare with. The list leaves out further states, from +12.7 up."]}}